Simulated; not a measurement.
{"formula": "SrP8N14", "space_group": "Cmcm", "property": "electronic permittivity and Born charges", "method": {"name": "HSE06 perturbation theory, with the ions held, on the structure from r²SCAN", "program": "dft", "known_error": "In our tests of HSE06 on 19 crystals without moments, the electronic permittivity was typically 2% from the measured one, and at worst 35% too low."}, "notes": ["The indices and the reflectance, at normal incidence, hold well below the gap and above the vibrations, and the polarisability is by Clausius and Mossotti's relation. A single permittivity is a mean over directions, and the single index and the reflectance follow from the mean electronic permittivity. The principal indices are listed lowest first, and the birefringence is their spread.", "Tensors have x along a and y in the plane of a and b, and a Born tensor is that of the atom at its site's listed position, with a row for each direction of the field. An element's sites are numbered in the structure's order.", "The structure's stability wasn't tested in HSE06.", "The remaining notes are on the crystal's structure and ground state.", "The gap in r²SCAN is typically 20 to 30% too narrow, by our tests."], "structure": {"cell": {"a": 8.62, "b": 5.121, "c": 24.476}, "sites": [["Sr", "4a", 0, 0, 0], ["P", "16h", 0.1658, 0.2185, 0.1889], ["P", "16h", 0.1728, 0.4739, 0.5895], ["N", "8f", 0, 0.1247, 0.1706], ["N", "8f", 0, 0.3811, 0.5759], ["N", "8g", 0.2072, 0.2499, 0.25], ["N", "16h", 0.207, 0.2387, 0.0658], ["N", "16h", 0.2069, 0.4928, 0.6587]], "relaxed_in": "r²SCAN", "starting_structure": "a calculated one from the Open Quantum Materials Database"}, "values": {"electronic_permittivity": 3.78, "refractive_index": 1.95, "principal_refractive_indices": [1.928, 1.938, 1.97], "birefringence": 0.042, "reflectance_below_the_gap": 0.103, "electronic_polarisability_Å3_per_formula_unit": 31.0, "electronic_permittivity_tensor": [[3.88, 0, 0], [0, 3.75, 0], [0, 0, 3.72]], "born_charges_e": [{"site": "Sr", "mean": 2.82, "tensor": [[2.5, 0, 0], [0, 2.39, -0.03], [0, -0.02, 3.57]]}, {"site": "P1", "mean": 3.9, "tensor": [[4.15, 0.32, -0.16], [-0.5, 3.55, 0.01], [-0.14, 0.04, 4.0]]}, {"site": "P2", "mean": 3.93, "tensor": [[4.35, 0.56, 0.26], [-0.4, 4.24, 0.09], [0.19, 0.12, 3.2]]}, {"site": "N1", "mean": -2.32, "tensor": [[-4.12, 0, 0], [0, -1.37, -0.06], [0, -0.02, -1.47]]}, {"site": "N2", "mean": -2.57, "tensor": [[-4.22, 0, 0], [0, -1.84, -0.31], [0, -0.34, -1.65]]}, {"site": "N3", "mean": -2.32, "tensor": [[-1.52, -0.17, 0], [0.03, -1.37, 0], [0, 0, -4.08]]}, {"site": "N4", "mean": -2.51, "tensor": [[-2.25, 0.8, -0.18], [0.83, -3.34, -0.15], [-0.24, -0.15, -1.93]]}, {"site": "N5", "mean": -2.42, "tensor": [[-1.94, 0.7, -0.51], [0.79, -2.76, -0.16], [-0.33, -0.18, -2.56]]}]}, "ground_state": {"method": "r²SCAN", "program": "dft", "energy_above_hull_meV_per_atom": 0, "magnetic_order": "none"}, "run_times": {"this_property": ["HSE06 single point (46 atoms, 9 k-points): 27 s on 16 vCPUs (Intel Xeon).", "HSE06 DFPT permittivity and Born charges with their ground state (46 atoms, 9 k-points, further k-points of its own for the field's response): 2.1 min on 32 vCPUs (Intel Xeon).", "Together these used 76 vCPU-minutes."]}}